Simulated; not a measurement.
{"formula": "C7H13N3O5", "space_group": "P2_1", "property": "relaxed structure and formation energy", "method": {"name": "r²SCAN+rVV10", "program": "dft", "known_error": "On molecular and organic crystals with hydrogen in our tests, none with a Hubbard U, it put 14 formation energies 0.1 eV per atom below their measured enthalpies, and made volumes 5% too small, on average. Its competing phases and elements may have used any of our builds. Put on one zero, their energies agreed within 0.13 meV per atom in nine of ten, but about one magnetic run in fifty ended in another state."}, "notes": ["The hull is built from a list of measured and predicted phases of these elements, in the same method. Most of those were relaxed by a learned potential and then loosely by DFT, which in a few left the potential's cell as it was.", "The formation energy leaves out zero-point energy, which matters with so much hydrogen.", "The cohesive energy is relative to free atoms, and not to free molecules.", "An organic compound can lie far above the hull and still keep, since its bonds change only over high barriers.", "The groups are judged by their atoms' distances, and leave out bonds to metals.", "A label such as C1 counts that element's sites, in the structure's order.", "The formation energy is relative to graphite, H₂ molecules, O₂ molecules and N₂ molecules.", "Our list of phases has no other structure of this formula, so none was compared.", "In a crystal of molecules, the gap in r²SCAN+rVV10 was typically 35 to 45% narrower than by G₀W₀ in our tests."], "structure": {"cell": {"a": 5.723, "b": 7.717, "c": 10.664, "beta": 101.33}, "sites": [["C", "2a", 0.0029, 0, 0.0955], ["C", "2a", 0.0554, 0.788, 0.6395], ["C", "2a", 0.0939, 0.1205, 0.2062], ["C", "2a", 0.1413, 0.2229, 0.4682], ["C", "2a", 0.1681, 0.0296, 0.7699], ["C", "2a", 0.2903, 0.039, 0.3067], ["C", "2a", 0.3587, 0.1712, 0.4146], ["H", "2a", 0.073, 0.1099, 0.511], ["H", "2a", 0.0605, 0.886, 0.3725], ["H", "2a", 0.0918, 0.3905, 0.8732], ["H", "2a", 0.0936, 0.1498, 0.7971], ["H", "2a", 0.1527, 0.9513, 0.057], ["H", "2a", 0.1634, 0.2391, 0.1702], ["H", "2a", 0.2223, 0.8057, 0.6054], ["H", "2a", 0.2287, 0.9504, 0.8548], ["H", "2a", 0.2779, 0.4466, 0.5346], ["H", "2a", 0.3191, 0.0565, 0.7234], ["H", "2a", 0.3897, 0.6948, 0.4313], ["H", "2a", 0.4247, 0.2874, 0.3731], ["H", "2a", 0.4467, 0.0133, 0.2646], ["O", "2a", 0.0186, 0.4449, 0.3166], ["O", "2a", 0.1081, 0.6619, 0.738], ["O", "2a", 0.1978, 0.3477, 0.5671], ["O", "2a", 0.2193, 0.8766, 0.35], ["O", "2a", 0.4604, 0.6008, 0.4883], ["N", "2a", 0.152, 0.5886, 1.012], ["N", "2a", 0.3411, 0.6474, 0.995], ["N", "2a", 0.479, 0.2105, 0.0049]], "relaxed_in": "r²SCAN+rVV10", "before_relaxation": {"source": "a measured one from the Crystallography Open Database", "space_group": "P2_1", "cell": {"a": 5.827, "b": 7.836, "c": 11.039, "beta": 102.12}, "sites": [["C", "2a", 0.0004, 0, 0.1073], ["C", "2a", 0.0514, 0.7922, 0.6392], ["C", "2a", 0.0946, 0.1207, 0.2144], ["C", "2a", 0.1432, 0.2275, 0.4652], ["C", "2a", 0.1589, 0.0293, 0.7705], ["C", "2a", 0.2864, 0.0432, 0.312], ["C", "2a", 0.3516, 0.1757, 0.4165], ["H", "2a", 0.0831, 0.1239, 0.5014], ["H", "2a", 0.087, 0.8903, 0.368], ["H", "2a", 0.0927, 0.4089, 0.8636], ["H", "2a", 0.1001, 0.1384, 0.7951], ["H", "2a", 0.1338, 0.9454, 0.0797], ["H", "2a", 0.1558, 0.2262, 0.1812], ["H", "2a", 0.1946, 0.8154, 0.6053], ["H", "2a", 0.2077, 0.957, 0.8439], ["H", "2a", 0.2634, 0.4371, 0.5353], ["H", "2a", 0.2933, 0.0499, 0.732], ["H", "2a", 0.4068, 0.6835, 0.4397], ["H", "2a", 0.4149, 0.2793, 0.3818], ["H", "2a", 0.4267, 0.0239, 0.2748], ["O", "2a", 0.0244, 0.4447, 0.3169], ["O", "2a", 0.1064, 0.6646, 0.7346], ["O", "2a", 0.1973, 0.3534, 0.561], ["O", "2a", 0.2183, 0.8832, 0.3559], ["O", "2a", 0.4659, 0.6057, 0.4887], ["N", "2a", 0.1494, 0.5901, 0.9995], ["N", "2a", 0.3424, 0.6412, 0.986], ["N", "2a", 0.4752, 0.1951, 0.0145]]}}, "values": {"formation_energy_eV_per_atom": -0.346, "energy_above_hull_meV_per_atom": 317, "cohesive_energy_eV_per_atom": 4.38, "band_gap_eV": 4.3, "gap_is_direct": false, "least_direct_gap_eV": 4.32, "density_g_per_cm3": 1.58, "volume_Å3_per_atom": 8.25, "magnetic_order": "none", "covalent_groups_of_non_metals_per_formula_unit": {"C7H13N3O5": 1}, "dimensions_of_bonding": 0, "is_polar": true, "nearest_neighbours_Å": {"H–O": 0.98, "C–H": 1.08, "N–N": 1.14, "C–O": 1.39}, "neighbours": {"C1": "2 H at 1.09 Å (109° apart), 1 N at 1.47 Å and 1 C at 1.51 Å (N–C–C 113°)", "C2": "1 H at 1.09 Å, 2 O at 1.39 and 1.42 Å and 1 C at 1.53 Å", "C3, C4, C6 and C7": "1 H at 1.09 to 1.10 Å, 1 O at 1.42 to 1.44 Å and 2 C at 1.51 to 1.53 Å", "C5": "3 H (1 at 1.08, 1 at 1.09 and 1 at 1.10 Å) and 1 O at 1.43 Å", "H1, H3, H4, H5, H6, H7, H8, H10, H12 and H13": "1 C at 1.08 to 1.10 Å", "H2 and H9": "1 O at 0.99 Å, facing 1 O at 1.72 to 1.75 Å (O–H···O 164 to 171°)", "H11": "1 O at 0.98 Å, facing 1 O at 1.83 Å (O–H···O 168°)", "O1 and O2": "2 C at 1.39 to 1.44 Å (112 to 113° apart)", "O3, O4 and O5": "1 H at 0.98 to 0.99 Å and 1 C at 1.42 Å", "N1": "1 N at 1.22 Å and 1 C at 1.47 Å (N–N–C 118°)", "N2": "2 N at 1.14 and 1.22 Å (171° apart)", "N3": "1 N at 1.14 Å"}, "lowest_mixture_of_other_formulas": [{"formula": "(NH4)2CO3·H2O", "space_group": "Pnma", "share_of_atoms": 0.607, "formation_energy_eV_per_atom": -0.855, "structure_is_from": "OQMD"}, {"formula": "NH4CH2O2N", "space_group": "Ibam", "share_of_atoms": 0.196, "formation_energy_eV_per_atom": -0.731, "structure_is_from": "the Materials Project"}, {"formula": "C", "share_of_atoms": 0.196}], "energy_above_that_mixture_meV_per_atom": 317}, "measured": ["Measured at 123 K: a = 5.827 Å, b = 7.836 Å, c = 11.039 Å and β = 102.12° (Cheng et al., Acta Crystallographica E, 2011; COD 2231081). The relaxed volume is 6.3% smaller. In the measured cell, the relaxed fractional coordinates put every atom but H within 0.18 Å of its measured place, and every H within 0.30 Å. A measured place of H is often rough, above all where it was found with X-rays, which hardly see H and put it too near the atom that it is bonded to."], "notes_on_the_results": {"notes": ["DFT reaches this structure both by itself and after a learned potential has taken the relaxation's first steps. No distortion of lower symmetry was looked for, except any that an order of spins or orbitals brings, so the crystal may be unstable against one.", "Its volume ends 6% smaller than in the measured structure from which it began. The calculation leaves out thermal and zero-point expansion.", "The strongest bonds, judged by their lengths, form separate C₇H₁₃O₅N₃ groups, and the shortest contact between those is H–O at 1.72 Å. Between atoms other than H it is O–O at 2.70 Å.", "No moments survive from a start with parallel spins.", "The band gap is indirect, from the zone-boundary point k = (0, 0, 0.5) to a point near k = (0.26, 0, −0.54). At their nearest, the two edges' k-points lie 0.29 Å⁻¹ apart. The least direct gap lies at the zone-boundary point k = (0, 0, 0.5). Here k is in the reciprocal axes of the conventional cell."]}, "run_times": {"relaxation_and_ground_state": ["The learned potential PET-MAD, first guess at the structure, which DFT may not use (56 atoms): 37 s on 4 vCPUs (AMD EPYC).", "r²SCAN+rVV10 single point, 2 runs (56 atoms, 24 k-points, spin-polarised): 16 to 17 s each on 16 vCPUs (AMD EPYC).", "r²SCAN+rVV10 relaxation, 3 runs (56 atoms): from 22 s (16 k-points, 12 steps) to 97 s (24 k-points, 14 steps) on 16 vCPUs, summing to 3.0 min.", "r²SCAN+rVV10 single point with band energies, 3 runs (56 atoms, 24 k-points): from 13 s (bands at 27 k-points) to 24 s (bands at 56 k-points) on 16 vCPUs (AMD EPYC), summing to 57 s.", "Together these used 75 vCPU-minutes."]}}